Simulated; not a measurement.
{"formula": "RhAl6Si2", "space_group": "P-62m", "property": "optical response and colour of a metal", "method": {"name": "r²SCAN", "program": "dft", "known_error": "In our tests on 21 metals, its reflectance near 633 nm missed the measured one by 4 percentage points in the median, but by 19 to 28 in copper, TiN and AuAl₂, and in an earlier test by 38 in VN."}, "notes": ["The spectrum is that of independent particles, without local fields or spin–orbit coupling. The free electrons' damping isn't calculated, but taken as 0.1 eV. The transitions between bands are smeared by 0.1 eV, and their lifetimes, which would smooth peaks and dips, are left out.", "A reflectance is a flat surface's at normal incidence, and the colour is that of its mirror reflection in daylight. They and ε are means over polarisations. The film is free-standing and has that mean ε, and the sunlight is AM1.5G. The sphere is far smaller than the wavelength, and a value for a range is a mean over photon energy.", "The lowest plasmon is taken as the first energy at which ε₁ rises through zero with an ε₂ under 2, or under 5 if that zero is sharp. The strongest peak of energy loss can lie far higher. Over 8 eV ε₁ often grazes zero, so the plasmon can be many eV wide, and another zero could have counted. Its energy hasn't been tested against measurement."], "structure": {"cell": {"a": 6.65, "c": 3.709}, "sites": [["Rh", "1a", 0, 0, 0], ["Al", "3f", 0.3852, 0, 0], ["Al", "3g", 0.7433, 0, 0.5], ["Si", "2d", "1/3", "2/3", 0.5]], "relaxed_in": "r²SCAN", "starting_structure": "a calculated one from the Alexandria database"}, "values": {"unscreened_plasma_energy_of_free_electrons_eV": 5.32, "least_unscreened_plasma_energy_over_polarisations_eV": 4.21, "polarisation_of_plasmon_and_onset": "along c", "lowest_plasmon_eV": 17.75, "interband_onset_eV": null, "reflectance_percent": {"450 nm": 70, "550 nm": 65, "633 nm": 63, "650 nm": 62}, "permittivity_at_633_nm": {"ε1": 15, "ε2": 45}, "interband_ε2": {"0.5 eV": 35, "0.75 eV": 44, "1 eV": 28, "1.25 eV": 26, "1.5 eV": 33, "2 eV": 47, "3 eV": 26, "5 eV": 6.2}, "colour_CIELAB": {"L*": 85, "a*": 0, "b*": -3, "C*": 3}, "sunlight_absorbed_by_an_opaque_piece_percent": 36, "daylight_through_a_10_nm_film_percent": 8, "width_of_hyperbolic_range_eV": 0.0, "absorption_of_a_small_sphere_in_water_um2_per_um3": {"400 to 700 nm": 6.6, "700 to 1350 nm": 3.2}, "mean_interband_ε2_from_800_to_2500_nm": 33}, "ground_state": {"method": "r²SCAN", "program": "dft", "energy_above_hull_meV_per_atom": 70, "magnetic_order": "none"}, "notes_on_the_results": {"notes": ["The free electrons' plasma energy is 5.32 eV (4.2 across c and 7.0 along c). The plasmon is given for light polarised along c, where the crystal conducts best. That polarisation's ε₁ first rises through zero at 1.84 eV, but with an ε₂ of 28 that is too damped to count as a plasmon. The lowest zero that is sharp, or has little loss, is the plasmon at 17.75 eV.", "Up to 8 eV, the mean ε₂ of the transitions between bands has local peaks of 44 at 0.8 eV and 46 at 2.1 eV. For light polarised along c, the ε₂ of the transitions between bands is already over 1 at 0.3 eV, the lowest energy that is looked at, so no onset is given. A clear window, in which it stays under 1 just above the plasmon, is looked for only where the plasmon lies under 5 eV.", "At 633 nm, depending on the polarisation, it reflects 64% across c and 59% along c, a contrast of 5 points.", "Between 0.5 and 5 eV, a small sphere of it in water absorbs with its most prominent peak at 1.08 eV, where its cross-section for each volume is 3.6 μm² per μm³ and ε is 9.5 + 25i for the polarisation that absorbs most. By 5 eV that cross-section has risen further, to 45. The sphere's plasmon needs ε₁ near −3.5 and a small ε₂.", "From 0.96 eV to 1.83 eV, ε₁ is negative for one polarisation and positive for another, and that is the widest of several such stretches. But to count as hyperbolic it has to be larger in size than ε₂ in both, and no such range is 0.05 eV wide. Within that stretch it comes nearest at 1.07 eV, where ε is 8.8 + 25i across c and −12 + 33i along c."]}, "run_times": {"this_property": ["r²SCAN single point with independent-particle optics (9 atoms, 588 k-points, 72 bands, k·p interpolation between the k-points): 52 s on 4 vCPUs (AMD EPYC)."]}}